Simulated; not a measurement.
{"formula": "ScCo2", "space_group": "Fd-3m", "property": "electric field gradients and quadrupole couplings", "method": {"name": "r²SCAN", "program": "dft", "known_error": "In our tests on 74 crystals, none a known magnet or with a U, 83 quadrupole couplings lay typically 10% from the measured ones, but small ones can be far off, and in four salts with nearly degenerate d orbitals Fe's Mössbauer splittings were mostly 1.6 to 3 times too large."}, "notes": ["The gradients are for atoms at rest. Vzz is the tensor's principal value of largest size. A coupling is the size of eQVzz/h, for the isotope's tabulated quadrupole moment Q (Stone, IAEA, INDC(NDS)-0833, 2021).", "The gradients are those of the magnetic state, whose order, uneven filling of the orbitals or slight distortion can give a site a gradient or an asymmetry that the structure's symmetry forbids. Where it makes a site's atoms differ, the largest is given. An NQR line leaves out the hyperfine field of that order, which would split it.", "The remaining notes are on the crystal's structure and ground state.", "r²SCAN can give a metal moments that are too large, or that the real one lacks, and can choose the wrong order."], "values": {"sites": {"Sc": {"Vzz_1e21_V_per_m2": 0.0}, "Co": {"Vzz_1e21_V_per_m2": -4.4, "asymmetry": 0.0, "Vzz_axis": "along ⟨111⟩", "isotope": "59Co", "quadrupole_coupling_size_MHz": 44.7, "highest_NQR_line_MHz": 9.58}}}, "structure": {"origin_choice": 2, "cell": {"a": 6.896}, "sites": [["Sc", "8a", 0.125, 0.125, 0.125], ["Co", "16d", 0.5, 0.5, 0.5]], "relaxed_in": "r²SCAN", "starting_structure": "a measured one from the Crystallography Open Database"}, "ground_state": {"method": "r²SCAN", "program": "dft", "energy_above_hull_meV_per_atom": 0, "magnetic_order": "ferromagnetic"}, "notes_on_the_results": {"notes": ["By Löwdin's projections, Co's d orbitals hold 7.83 electrons, and dxy + dx²−y² − (dxz + dyz)/2 − dz² is +0.05, with z along the axis of Vzz. These counts move charge from anions to cations, so they compare only between sites with like neighbours, and to about 0.03 electron. A positive imbalance makes Vzz more positive, but uneven p orbitals, which aren't counted, often outweigh it."]}, "run_times": {"this_property": ["r²SCAN single point with electric field gradients (6 atoms, 17×17×17 k-mesh, spin-polarised): 31 s on 16 vCPUs (Intel Xeon).", "r²SCAN single point with electric field gradients (6 atoms, 13×13×13 k-mesh, spin-polarised): 15 s on 4 vCPUs (AMD EPYC).", "r²SCAN single point (6 atoms, 10×10×10 k-mesh, spin-polarised): 16 s on 4 vCPUs (AMD EPYC).", "Together these used 10 vCPU-minutes."]}}